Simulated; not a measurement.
{"material": "Fd-3m HfW₂(111) on P4₂/mnm CrO₂(101)", "family": "joints between two conductors", "design": {"substrate": "CrO2", "film": "HfW2", "fit": 1}, "method": "One abrupt interface between two stoichiometric slabs in vacuum, at 0 K, with the film strained to the substrate. Indices are on the axes of each space group's standard setting. Each crystal was relaxed beforehand in r²SCAN+rVV10 in VASP. The learned potential PET-MAD ranked its faces and endings, and with D3 chose the arrangement, and but for magnetic metals and some other magnets set the film's thinning and inner displacements and each slab's far face, which DFT holds as they are. r²SCAN+rVV10 in our DFT code (PAW, 480 eV, dipole correction) relaxed up to 6 Å on each side of the interface, and the same atoms of each slab alone, for up to three pairs of endings. The values are those of the pair with the highest work of separation less the cost of its two cuts, which is the potential's less what the bare slabs gain in DFT.", "check_against_measurements": {"summary": "The works were compared with published values for 30 pairs. The 6 pairs of solid elements, whose values rest on estimated surface energies, were 0.27 J/m² off (root mean square), but the 24 of a metal on a carbide, nitride or boride, mostly measured as liquid drops and then raised by 28% (the median by which the solid metals' calculated surface energies exceed their liquids' measured surface tensions), were 1.3 J/m² too high on average, and their differences hardly beat predicting none (1.15 against 1.26 J/m²). The work functions of 41 faces, nearly all of elements, were 0.31 eV off, and 0.11 eV too low on average. Works between other compounds, and the distance, are unchecked. About a fifth of the library was added after this comparison: most of its magnets, ordered alloys and semimetals, every crystal of over 24 atoms, and those with Pr, Nd or a noble gas.", "properties": {"work of separation": {"bar": "missed, with an error in a change of 1.18 J/m², against a bar of 0.45 and 1.44 for predicting no change", "least_change_taken_as_resolved": "1.45 J/m²"}, "contact potential": {"bar": "missed, with an error in a change of 0.41 eV, against a bar of 0.30 and 0.82 for predicting no change", "least_change_taken_as_resolved": "0.45 eV"}}}, "warnings": ["r²SCAN often makes a magnetic metal's moments too large, as it may CrO₂'s.", "Nothing tests how far the two crystals would react in time, or whether this interface could be grown. Other faces, endings or oxygen contents can give very different values."], "caution": "Some of these results are doubtful; see the notes after them.", "substrate": {"formula": "CrO2", "space_group": "P4_2/mnm", "lattice_lengths_A": [4.406, 4.406, 2.914], "face": "(101)", "cells_in_the_ending": 1, "outer_planes_before_relaxing": "O₂, Cr₂ at 0.7 Å, O₂ at 1.5 Å, O₂ at 2.4 Å", "on_the_relaxed_bare_face": "each element's outermost atom lies at a depth of 0.0 Å for O and 0.8 Å for Cr", "bare_work_function_eV": 5.98}, "film": {"formula": "HfW2", "space_group": "Fd-3m", "lattice_lengths_A": [7.558, 7.558, 7.558], "face": "(111)", "cells_in_the_ending": 1, "outer_planes_before_relaxing": "Hf, W at 0.5 Å, Hf at 1.1 Å, W₃ at 2.7 Å", "on_the_relaxed_bare_face": "each element's outermost atom lies at a depth of 0.0 Å for Hf and 0.4 Å for W", "note": "The lattice lengths are the unstrained crystal's, and the bare levels the strained film's.", "bare_work_function_eV": 3.91}, "fit": "2 cells of HfW₂(111) on 2 of CrO₂(101), with [10-1] along [10-1], in 46.6 Å² and 96 atoms; the film is strained by −1.1% and −4.8% in the plane and +2.0% along its normal", "values": {"work_of_separation_J_per_m2": 5.26, "shortest_distance_across_A": 2.04, "contact_potential_eV": -2.07}, "standard_errors": {}, "definitions": {"work_of_separation_J_per_m2": "The energy to part the interface into two relaxed slabs, with the film still strained.", "shortest_distance_across_A": "The shortest distance between an atom of the substrate and one of the film.", "contact_potential_eV": "The film's work function less the substrate's, on the bare faces that join."}, "search": ["the learned potential PET-MAD, with D3's dispersion, relaxed 30 placings of 3 pairs of endings, and has a work of separation of 3.55 J/m² for this one", "CrO₂ ends, before relaxing and in one cell of its face, in O₂, Cr₂ at 0.7 Å, O₂ at 1.5 Å, O₂ at 2.4 Å", "HfW₂ ends, before relaxing and in one cell of its face, in Hf, W at 0.5 Å, Hf at 1.1 Å, W₃ at 2.7 Å", "the potential has no spin, and was given V in place of Cr", "in the search, magnetic CrO₂ kept its bulk's structure throughout"], "other_endings": ["in the same DFT with HfW₂ ending in W₃, Hf at 1.6 Å, W at 2.2 Å, Hf at 2.7 Å, which ranks 1.13 J/m² behind: contact potential −0.70 eV and work of separation 4.12 J/m², with a bare work function of 5.28 eV for HfW₂ and W–O nearest across (its joined cell's furthest atom, of O, moved 0.34 Å)", "in the same DFT with HfW₂ ending in Hf, W₃ at 1.6 Å, which ranks 2.10 J/m² behind: contact potential −3.16 eV and work of separation 3.54 J/m², with a bare work function of 2.82 eV for HfW₂ and Hf–O nearest across (its joined cell's furthest atom, of O, moved 0.22 Å)"], "bonding": "shortest distance across 2.04 Å (W–O, the film's atom first); contacts within 1.17 times their covalent radii and 0.7 Å of both atoms' shortest: W–O 8.6 per nm² at 2.04–2.12 Å, Hf–O 25.8 per nm² at 2.09–2.73 Å, Hf–Cr 4.3 per nm² at 2.65–2.78 Å", "magnetism": ["bulk CrO₂ is ferromagnetic, with 2.3 µB on Cr and 2.0 µB for each formula unit, which came lowest from 7 collinear starts in VASP's r²SCAN before it was relaxed, by 91 meV for each magnetic atom; longer and non-collinear orders weren't tried, and the real crystal's may differ", "in our DFT code's spheres, which differ from VASP's, its magnetic atoms nearest the interface have 2.2 to 2.4 µB on Cr, against 1.7 µB on Cr at the bare face; inside the slab they have 1.9 µB on Cr", "with spins started as in the bulk, the joined cell has 46.1 µB, and its parts 40.0"], "moments_of_the_structures_atoms_bohr_magnetons": [-0.28, -0.28, 1.92, 1.93, -0.08, -0.08, -0.12, -0.12, 1.85, 1.85, -0.11, -0.1, -0.1, -0.1, 1.88, 1.91, -0.09, -0.1, -0.07, -0.04, 1.82, 2.13, -0.04, -0.04, -0.01, -0.03, 2.18, 2.29, 0.03, 0.02, -0.28, -0.28, 1.93, 1.92, -0.08, -0.08, -0.12, -0.11, 1.85, 1.85, -0.11, -0.11, -0.1, -0.11, 1.92, 1.91, -0.09, -0.07, -0.05, -0.09, 2.14, 1.84, -0.02, -0.04, 0.03, 0.0, 2.38, 2.32, 0.02, -0.01, 0.0, 0.0, 0.0, 0.0, -0.0, -0.0, 0.0, -0.0, 0.0, -0.0, 0.01, 0.0, 0.01, -0.0, 0.01, -0.0, -0.01, -0.0, 0.0, -0.0, 0.0, 0.0, 0.0, 0.0, 0.0, -0.0, 0.0, -0.0, 0.01, 0.0, 0.01, 0.01, -0.01, 0.01, -0.04, 0.0], "structure": {"cell_A": [[0.0, 5.283, 0.0], [-8.813, 0.0, 0.0], [0.0, 0.0, 38.4]], "symbols": "O O Cr Cr O O O O Cr Cr O O O O Cr Cr O O O O Cr Cr O O O O Cr Cr O O O O Cr Cr O O O O Cr Cr O O O O Cr Cr O O O O Cr Cr O O O O Cr Cr O O W W W Hf W Hf W W W Hf W Hf W W W Hf W Hf W W W Hf W Hf W W W Hf W Hf W W W Hf W Hf", "substrate_atoms": 60, "positions_from_the_learned_potential_A": [[-3.07, 0.04, 7.26], [-3.54, 2.68, 7.26], [-4.41, 1.15, 7.99], [-2.2, 3.79, 7.99], [-1.33, 2.26, 8.73], [-0.87, 4.9, 8.73], [-3.07, 3.71, 9.69], [-3.54, 1.07, 9.69], [-4.41, 4.82, 10.42], [-2.2, 2.18, 10.42], [-1.33, 0.65, 11.16], [-0.87, 3.29, 11.16], [-3.07, 2.1, 12.12], [-3.54, 4.74, 12.12], [-4.41, 3.22, 12.85], [-2.2, 0.57, 12.85], [-1.33, 4.33, 13.59], [-0.87, 1.69, 13.59], [-3.07, 0.5, 14.55], [-3.54, 3.14, 14.55], [-4.41, 1.61, 15.28], [-2.2, 4.25, 15.28], [-1.33, 2.72, 16.02], [-0.87, 0.08, 16.02], [-3.07, 4.17, 16.98], [-3.54, 1.53, 16.98], [-4.41, 0.0, 17.71], [-2.2, 2.64, 17.71], [-1.33, 1.11, 18.45], [-0.87, 3.75, 18.45], [-7.48, 0.04, 7.26], [-7.94, 2.68, 7.26], [0.0, 1.15, 7.99], [-6.61, 3.79, 7.99], [-5.74, 2.26, 8.73], [-5.28, 4.9, 8.73], [-7.48, 3.71, 9.69], [-7.94, 1.07, 9.69], [0.0, 4.82, 10.42], [-6.61, 2.18, 10.42], [-5.74, 0.65, 11.16], [-5.28, 3.29, 11.16], [-7.48, 2.1, 12.12], [-7.94, 4.74, 12.12], [0.0, 3.22, 12.85], [-6.61, 0.57, 12.85], [-5.74, 4.33, 13.59], [-5.28, 1.69, 13.59], [-7.48, 0.5, 14.55], [-7.94, 3.14, 14.55], [0.0, 1.61, 15.28], [-6.61, 4.25, 15.28], [-5.74, 2.72, 16.02], [-5.28, 0.08, 16.02], [-7.48, 4.17, 16.98], [-7.94, 1.53, 16.98], [0.0, 0.0, 17.71], [-6.61, 2.64, 17.71], [-5.74, 1.11, 18.45], [-5.28, 3.75, 18.45], [-1.68, 0.16, 31.1], [-1.67, 2.76, 31.1], [-8.26, 4.11, 31.14], [-8.29, 1.47, 29.57], [-0.95, 4.11, 28.95], [-2.42, 1.47, 28.43], [-0.23, 2.79, 26.75], [-0.23, 0.15, 26.75], [-2.44, 4.11, 26.74], [-2.44, 1.47, 25.07], [-8.32, 1.47, 24.5], [-0.96, 4.12, 23.97], [-7.6, 0.18, 22.23], [-7.6, 2.83, 22.24], [-0.99, 1.49, 22.27], [-0.97, 4.14, 20.58], [-2.56, 1.31, 20.07], [-8.45, 1.71, 19.62], [-6.09, 2.8, 31.1], [-6.07, 0.12, 31.1], [-3.85, 1.47, 31.14], [-3.88, 4.11, 29.57], [-5.35, 1.47, 28.95], [-6.83, 4.11, 28.43], [-4.64, 0.14, 26.75], [-4.64, 2.79, 26.75], [-6.84, 1.47, 26.74], [-6.85, 4.11, 25.07], [-3.93, 4.11, 24.54], [-5.42, 1.46, 23.97], [-3.2, 2.74, 22.39], [-3.2, 0.12, 22.36], [-5.42, 4.09, 22.29], [-5.41, 1.38, 20.56], [-6.83, 4.15, 19.93], [-3.84, 3.88, 19.92]], "relaxed_positions_A": [[-3.07, 0.04, 7.26], [-3.54, 2.68, 7.26], [-4.41, 1.15, 7.99], [-2.2, 3.79, 7.99], [-1.33, 2.26, 8.73], [-0.87, 4.9, 8.73], [-3.07, 3.71, 9.69], [-3.54, 1.07, 9.69], [-4.41, 4.82, 10.42], [-2.2, 2.18, 10.42], [-1.33, 0.65, 11.16], [-0.87, 3.29, 11.16], [-3.07, 2.1, 12.12], [-3.54, 4.74, 12.12], [-4.41, 3.22, 12.85], [-2.2, 0.57, 12.85], [-1.29, 4.37, 13.68], [-0.89, 1.71, 13.64], [-3.05, 0.51, 14.57], [-3.5, 3.13, 14.59], [-4.4, 1.58, 15.18], [-2.17, 4.28, 15.32], [-1.08, 2.93, 16.14], [-1.13, 0.35, 16.35], [-3.03, 3.92, 17.36], [-3.81, 1.26, 17.14], [-4.69, -0.44, 17.32], [-2.19, 2.05, 17.3], [-1.36, 0.11, 19.09], [-0.9, 2.88, 19.04], [-7.48, 0.04, 7.26], [-7.94, 2.68, 7.26], [0.0, 1.15, 7.99], [-6.61, 3.79, 7.99], [-5.74, 2.26, 8.73], [-5.28, 4.9, 8.73], [-7.48, 3.71, 9.69], [-7.94, 1.07, 9.69], [0.0, 4.82, 10.42], [-6.61, 2.18, 10.42], [-5.74, 0.65, 11.16], [-5.28, 3.29, 11.16], [-7.48, 2.1, 12.12], [-7.94, 4.74, 12.12], [0.0, 3.22, 12.85], [-6.61, 0.57, 12.85], [-5.78, 4.29, 13.52], [-5.26, 1.68, 13.56], [-7.53, 0.41, 14.59], [-7.91, 3.05, 14.55], [-0.0, 1.59, 15.29], [-6.63, 4.14, 15.17], [-5.67, 2.68, 15.97], [-5.3, 0.04, 15.74], [-7.12, 4.14, 17.17], [-8.0, 1.41, 17.53], [0.07, -0.4, 17.72], [-6.36, 2.46, 17.71], [-5.95, 0.84, 19.01], [-5.03, 3.53, 18.86], [-1.24, 0.38, 31.21], [-1.23, 2.98, 31.21], [-7.82, 4.33, 31.25], [-7.85, 1.69, 29.68], [-0.51, 4.33, 29.06], [-1.99, 1.69, 28.54], [0.21, 3.01, 26.85], [0.21, 0.37, 26.85], [-2.0, 4.33, 26.85], [-2.01, 1.69, 25.18], [-7.87, 1.69, 24.62], [-0.53, 4.33, 24.07], [-7.16, 0.37, 22.35], [-7.14, 3.0, 22.3], [-0.55, 1.68, 22.44], [-0.51, 4.32, 20.79], [-2.09, 1.63, 20.23], [-8.02, 1.7, 19.64], [-5.65, 3.02, 31.21], [-5.64, 0.34, 31.21], [-3.42, 1.69, 31.25], [-3.45, 4.33, 29.68], [-4.92, 1.69, 29.06], [-6.39, 4.33, 28.54], [-4.2, 0.37, 26.85], [-4.2, 3.01, 26.85], [-6.41, 1.69, 26.85], [-6.41, 4.33, 25.18], [-3.49, 4.32, 24.61], [-4.95, 1.69, 24.02], [-2.76, 3.02, 22.39], [-2.78, 0.35, 22.39], [-4.96, 4.34, 22.34], [-4.95, 1.69, 20.64], [-6.51, 4.35, 20.02], [-3.14, 4.14, 19.51]], "largest_force_eV_per_A": 0.31}, "notes_on_the_results": {"warnings": ["The crystals have begun to react or mix, and the values include that. These atoms have lost at least half of their shortest bonds to their own crystal, and are bonded to the other: 2 O of CrO₂ (from Cr to W) and 1 O of CrO₂ (from Cr to Hf).", "Relaxation hadn't settled in the joined cell (0.31 eV/Å)."]}, "run_times": ["structure search with the learned potential PET-MAD and D3 (96 atoms): 139 s on 16 vCPUs (AMD EPYC).", "r²SCAN+rVV10 relaxation of a slab in our DFT code, 10 runs (36 to 96 atoms): 100 to 3,963 s each on 16 vCPUs (AMD EPYC, Intel Xeon).", "r²SCAN+rVV10 single point of a slab in our DFT code, 7 runs (36 to 96 atoms): 57 to 1,550 s each on 16 vCPUs (AMD EPYC, Intel Xeon)."]}